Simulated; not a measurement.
{"material": "amorphous Zn₇₃Si₂₇ oxide", "nominal_atomic_percent": {"O": 55.95, "Si": 11.89, "Zn": 32.16}, "how_its_cells_were_made": "The learned potential PET-MAD-S 1.6 cooled 6 melts of about 101 atoms (starting temperature 3200 to 3700 K) at 69 to 82 K/ps, with its pressure corrected to DFT's, to 45% of their starting temperature, and then to 300 K in a few ps. VASP, in r²SCAN+rVV10 without spin, then relaxed each glass's atoms and volume at 0 K. Springs kept the hot anions from pairing. So fast a quench leaves more disorder than a real glass has, and the composition may really crystallise or unmix.", "cell": "Number 6 of 6. One cell's values scatter about the glass's.", "atoms_in_the_cell": {"O": 56, "Si": 12, "Zn": 32}, "structure": {"method": "A learned potential's quench, last relaxed in r²SCAN+rVV10 by our DFT code.", "cubic_cell_side_angstrom": 10.711, "positions_angstrom": {"O": [[8.97, 5.4, 10.2], [1.32, 2.39, 5.64], [0.04, 6.84, 5.01], [2.08, 4.21, 3.58], [7.5, 9.25, 8.07], [6.01, 0.19, 4.02], [9.76, 6.49, 7.59], [7.36, 10.57, 10.3], [8.87, 8.42, 0.71], [5.55, 2.43, 1.67], [0.95, 7.59, 10.39], [10.28, 3.58, 1.08], [6.58, 6.28, 1.71], [1.0, 1.86, 8.51], [3.14, 6.39, 4.63], [1.57, 10.05, 8.23], [0.1, 0.11, 10.34], [8.76, 9.82, 5.85], [9.16, 3.46, 7.1], [2.59, 0.82, 3.87], [8.75, 1.24, 4.24], [1.82, 5.79, 1.38], [9.71, 0.15, 8.04], [2.73, 3.21, 0.55], [7.4, 5.53, 4.65], [5.88, 2.4, 9.33], [7.38, 0.99, 7.18], [4.67, 6.38, 7.04], [3.91, 9.28, 3.7], [5.11, 10.21, 9.13], [0.5, 2.04, 2.99], [4.3, 1.13, 6.48], [8.12, 1.11, 1.62], [3.33, 3.68, 8.0], [9.12, 6.26, 2.78], [1.3, 7.6, 7.33], [0.36, 4.33, 9.35], [9.66, 4.1, 4.33], [6.7, 2.8, 4.93], [8.82, 2.71, 9.84], [4.13, 4.09, 5.22], [1.11, 8.42, 2.11], [0.29, 0.08, 4.82], [9.22, 9.44, 3.32], [3.11, 0.08, 0.88], [4.76, 5.51, 10.18], [3.27, 9.05, 6.42], [6.1, 9.1, 2.08], [4.41, 4.98, 2.65], [3.4, 7.92, 0.93], [6.67, 4.42, 7.6], [1.12, 5.11, 6.58], [7.85, 3.86, 2.55], [6.01, 8.26, 4.62], [6.15, 8.02, 9.94], [3.28, 8.21, 8.94]], "Si": [[9.77, 3.96, 10.32], [1.87, 7.35, 1.04], [5.51, 9.43, 3.56], [1.14, 1.41, 4.32], [8.35, 10.39, 7.29], [8.52, 4.96, 3.57], [3.47, 4.97, 3.96], [2.38, 8.73, 7.72], [0.46, 0.37, 8.76], [6.55, 9.48, 9.39], [0.32, 6.58, 6.57], [9.42, 10.5, 4.52]], "Zn": [[4.83, 6.98, 8.84], [8.34, 6.61, 0.89], [10.64, 6.33, 9.4], [6.8, 1.85, 3.15], [4.35, 7.61, 5.54], [3.15, 2.68, 6.26], [1.32, 3.6, 1.89], [3.61, 9.53, 10.31], [10.58, 9.07, 0.41], [9.08, 0.92, 10.61], [6.75, 6.95, 3.5], [8.35, 5.26, 7.49], [9.39, 2.39, 2.46], [6.55, 1.57, 0.25], [0.33, 3.25, 7.26], [3.42, 10.53, 5.26], [2.08, 3.24, 9.46], [6.08, 1.17, 5.69], [3.52, 5.03, 0.81], [5.31, 7.5, 0.95], [3.79, 1.77, 1.24], [7.94, 9.77, 1.73], [3.12, 5.33, 6.81], [10.28, 7.78, 3.34], [8.59, 2.75, 5.44], [4.97, 1.15, 8.24], [2.55, 9.89, 2.48], [0.66, 4.89, 4.58], [7.63, 2.71, 8.24], [6.02, 4.47, 5.73], [6.07, 4.36, 1.87], [5.13, 4.17, 8.86]]}}, "density": {"method": "The volume that VASP's r²SCAN+rVV10 gave after the learned potential's quench.", "known_error": "It was 4% from the measured density (root mean square) in 45 oxide glasses and dense films.", "g_per_cm3": 4.49}, "thermal_conductivity": {"method": "Calculated by the harmonic theory of Allen and Feldman, in r²SCAN+rVV10 without spin, by our plane-wave PAW DFT code. That relaxed the cell's atoms again at its volume, to 0.003 eV/Å, and found its force constants by perturbation theory, at 500 eV and Γ. They were interpolated to 4×4×4 wavevectors, with the long-ranged forces of the Born charges. A mode's diffusivity sums its couplings to the others by the heat flux, and we gave that sum's delta function a Gaussian's standard deviation of 1.1 meV, which is four spacings of the lower half of the modes. The modes have Bose–Einstein statistics, and the structure is frozen at every temperature. Anharmonicity, the long free paths of sound waves, any electrons' heat and a film's interfaces are left out.", "known_error": "It usually reads low, and it failed its check on films. For about 55 bulk oxide glasses at room temperature, it gave a median 0.8 of the measured value, and 0.65 to 1.1 for eight in ten. About a quarter of those were measured as diffusivities, which we multiplied by our own heat capacities. For 19 oxide and nitride films the median was 0.8 too, but that range was 0.5 to 1.6, and it predicted the changes between one laboratory's films no better than assuming none. In–Zn and In–Ga–Zn oxides read 0.45 to 0.75, and no oxide of Hf or Zr could be checked. Other temperatures are nearly unchecked, and the cold values can be much lower still, as Si₃N₄'s was at 100 K.", "at_300_k_w_per_m_k": 0.708, "along_x_y_and_z_at_300_k_w_per_m_k": [0.711, 0.717, 0.697], "by_temperature_w_per_m_k": {"100 K": 0.442, "150 K": 0.554, "200 K": 0.626, "250 K": 0.674, "300 K": 0.708, "400 K": 0.752, "500 K": 0.777, "600 K": 0.793}}, "dielectric_response": {"method": "Perturbation theory in r²SCAN+rVV10 by our DFT code, on a shifted 2×2×2 mesh, with the ions' part from the harmonic modes at Γ. One soft mode can dominate that part in a cell.", "known_error": "These weren't themselves checked against measurements. In 356 oxide cells both constants were a median 2% above those of a method in VASP, whose static constant erred by about 25% against measured oxides. That one was 1.6 to 1.8 times too high for five of nine films with much La or Zr, and only 0.4 to 0.6 of the four highest measured constants, those of Nb₂O₅, SrTa₂O₆, LaLuO₃ and a bismuth borate.", "electronic_dielectric_constant": 3.28, "static_dielectric_constant": 10.2, "mean_born_charges_e": {"O": -1.87, "Si": 3.19, "Zn": 2.07}}, "run_times": ["r²SCAN+rVV10 relaxation, perturbation theory with a field and Allen–Feldman sums in our DFT code (100 atoms): 477 s on 16 vCPUs (AMD EPYC)."]}